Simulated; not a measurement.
{"formula": "Fe8Al4C", "space_group": "Pmm2", "property": "orbital make-up of the electronic states", "method": {"name": "r²SCAN, with Löwdin's projections of the states", "program": "our DFT code", "known_error": "In our tests on 61 crystals, our DFT code and VASP agreed within 0.05 eV on a centre and 1 point on a share nine times in ten, but another choice of orbitals often changes a share by 10 to 60% of itself, and typically moves a centre by 0.1 eV, or by 0.3 for an early metal's d and 0.7 for a metal's p."}, "notes": ["Our DFT code projects the states on free atoms' orbitals, made orthogonal by Löwdin's method, and our own script averages over energy, so counts and shares are approximate.", "A shell's centre is the mean energy of the middle 80% of its filled states, over all its element's atoms, and its marks are the means around their 10% and 90% points. Its count includes its share of the bonds, so a formally empty shell has one too.", "Energies are from the Fermi level, and states are counted down to −12 eV, or −17 for Al 3p and C 2p. A shell may have gaps between its marks, so its centre is a mean and needn't be a level. Weight in a distant band can pull a mark far out, and the centre too.", "Densities of states are of both spins, and are converged to about 5%, except beside narrow peaks and in dips. Those at the Fermi level are averaged over about 0.1 eV, so beside a steep edge they take in its tail.", "The rest of the states lies in shells that aren't named, such as most elements' outer s, or in no orbital, as between the atoms. Most metals' empty p shells aren't projected on, so their neighbours' counts and shares take in part of that weight.", "The remaining notes are on the crystal's structure and ground state.", "r²SCAN puts the magnetic metals Cr, Fe and Co too low in energy beside many of their compounds, so one that has been made can seem unstable, most of all where that element is among its competing phases.", "r²SCAN can give a metal moments that are too large, or that the real one lacks, and can choose the wrong order."], "values": {"filled_shells": {"Fe 3d": {"electrons_per_atom": 6.8, "centre_eV": -2.78, "lower_mark_eV": -4.9, "upper_mark_eV": -0.9}, "Al 3p": {"electrons_per_atom": 2.6, "centre_eV": -4.11, "lower_mark_eV": -7.8, "upper_mark_eV": -1.2}, "C 2p": {"electrons_per_atom": 3.6, "centre_eV": -5.55, "lower_mark_eV": -7.8, "upper_mark_eV": -1.9}}, "states_at_the_fermi_level_per_eV_per_atom": 0.51, "mean_states_per_eV_per_atom_in_ranges_from_the_fermi_level": {"−1.5 to 0 eV": 0.67, "−0.3 to 0 eV": 0.54, "0 to 0.3 eV": 0.53, "0 to 1.5 eV": 0.67}, "shares_at_the_fermi_level_percent": {"Fe 3d": 74, "Al 3p": 12, "C 2p": 2, "the rest": 12}, "states_at_the_fermi_level_per_eV_per_atom_of_its_element": {"Fe 3d": 0.62, "Al 3p": 0.2, "C 2p": 0.14}}, "structure": {"cell": {"a": 3.831, "b": 3.873, "c": 10.517}, "sites": [["Fe", "1a", 0, 0, 0], ["Fe", "1a", 0, 0, 0.3092], ["Fe", "1b", 0, 0.5, 0.1536], ["Fe", "1b", 0, 0.5, 0.8043], ["Fe", "1c", 0.5, 0, 0.4705], ["Fe", "1c", 0.5, 0, 0.8005], ["Fe", "1d", 0.5, 0.5, 0.3148], ["Fe", "1d", 0.5, 0.5, 0.6368], ["Al", "1a", 0, 0, 0.6308], ["Al", "1b", 0, 0.5, 0.4634], ["Al", "1c", 0.5, 0, 0.1585], ["Al", "1d", 0.5, 0.5, 0.9775], ["C", "1a", 0, 0, 0.8237]], "relaxed_in": "r²SCAN", "starting_structure": "a calculated one from the Alexandria database"}, "ground_state": {"method": "r²SCAN", "program": "our DFT code", "energy_above_hull_meV_per_atom": 127, "magnetic_order": "antiferromagnetic"}, "notes_on_the_results": {"notes": ["Within 1.5 eV of the Fermi level the density of states, per eV and atom and averaged over about 0.1 eV, is highest (1.09) at the upper end of that range. Within 1.5 eV of the Fermi level it is lowest (0.47) at +0.75 eV."]}, "run_times": {"this_property": ["Our DFT code, r²SCAN single point with density of states (26 atoms, 243 k-points, 1,156-point k-mesh for the density of states, spin-polarised): 4.9 min on 16 vCPUs (AMD EPYC)."]}}